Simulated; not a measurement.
{"title": "Diffusion of Ca through V₂AlC, by Al vacancies", "series": ["Ca in conducting carbides, on a metal's site", "Guests in V₂AlC, on the Al site"], "method": "Plane-wave PAW DFT in our DFT code, in a neutral periodic cell of the ideal crystal, of fixed size, at 0 K, with no zero-point energy or spin–orbit coupling. The learned potential PET-OMat-S 1.0 proposed starting structures, and gives none of the values. r²SCAN relaxed them with quicker settings: a 2×2×2 k-mesh, a smearing of 0.2 eV, coarser grids, larger cores for a host's late metals, and plane waves that fade out around 390 eV. r²SCAN's energies are single points at those structures, on a 6×6×5 mesh (interpolated from a coarser one) with that cutoff at 390 eV and a search for lower electronic and magnetic states, and are extrapolated from a smearing of 0.1 eV to none. PBEsol, RPBE and optB86b-vdW gave single points on the coarse mesh, with spin only where r²SCAN has moments and with those structures stretched to each one's own lattice, and take r²SCAN's correction for the mesh.", "search": "The potential found 8 forms and tried 33 paths between them. r²SCAN then made 6 relaxations, screened the saddles that could matter by single points, and made 4 climbing-image elastic bands, from bent starts. No saddle's vibrations were calculated. The search allows one vacancy, within 5.7 Å of the guest, and at most one host atom on a wrong site, so it leaves out clusters of vacancies. This is diffusion through the perfect lattice, while in a real film grain boundaries are often much faster.", "definitions": "The migration barrier is the highest saddle of the lowest path found on which the guest can travel without end, over the defect's lowest form. The pair has to travel as a whole, so the vacancy must also get round the guest, or leave it and come back. A binding energy is positive where the two attract. The activation energies are the highest saddle over the lone guest on its site, with and without the cost of making the vacancy, and hold at low temperature while few guests are paired. But where a vacancy costs less than the binding energy, most guests on these sites are paired in equilibrium, so the one with equilibrium vacancies counts from the pair, and equals the migration barrier. Clusters aren't allowed for. A guest that prefers another sort of site has to pay that difference too. A removed host atom joins its own pure element (body-centred cubic V; face-centred cubic Al; diamond), so energies for different sites aren't for one equilibrium. A relaxation volume is by how much the defect would swell the crystal at a fixed shape (which the bulk modulus also assumes), and directions are on the conventional cell's three axes.", "known_errors": "Against measurements, the main method's activation energies with equilibrium vacancies, taken at a pure element's chemical potential or midway between the two and not at these records' narrower limits, were 51% off on average (2.25 eV, and at worst 101% too high, for Mo in MoSi₂) for 10 cases in TiC, ZrC, NbC, NiAl, MoSi₂, TiSi₂, CoSi₂ and TiN, and 9 were too high. That misses our mark for the values. The other functionals erred alike. The cell's size and the search's limits explain a part. The rest, which wasn't tested, is probably that real samples are off stoichiometry, and diffuse by clusters of defects or along boundaries. So diffusion in a real film may be many decades faster. The barrier wasn't checked apart from the other terms. In tests, a final mesh 1.6 times as dense moved 9 barriers by 0.01 eV on average (0.4% of their size, and 0.03 eV at most), and 21 vacancies' formation energies by 0.03 eV on average (1.4% of their size, and 0.13 eV at most). Cells of twice the size moved 14 barriers by 0.09 eV on average (3.0% of their size, and 0.39 eV at most), and 12 vacancies' formation energies by 0.07 eV on average (2.3% of their size, and 0.29 eV at most). VASP in our DFT code's place moved 7 barriers by 0.01 eV on average (0.3% of their size, and 0.02 eV at most), and 4 vacancies' formation energies by 0.01 eV on average (0.3% of their size, and 0.02 eV at most). The search can miss a lower path or form. Of 53 routes that a test searched again, twice as hard and with other potentials, 4 ended with a saddle or a resting form over 0.1 eV lower, and 2 with one that much higher, by up to 23% of the barrier. Binding energies are less sure in proportion. The denser mesh moved 7 of them by 0.03 eV on average (9% of their size, and 0.06 eV at most), and the larger cells moved 10 by 0.04 eV (10%, and 0.14 eV at most).", "doubts": ["Some of these results are doubtful; see the notes after them."], "host": {"name": "V₂AlC", "structure": "layered MAX phase", "space_group": "P6_3/mmc (194)", "r²SCAN lattice constants, Å": [2.886, 2.886, 13.119], "r²SCAN bulk modulus, GPa": 185, "supercell": "128 sites, at least 11.54 Å from their images", "formation energy, eV per atom": {"r²SCAN": -0.62, "PBEsol": -0.58, "RPBE": -0.56, "optB86b-vdW": -0.57}}, "values": {"migration barrier, eV": {"r²SCAN": 0.75, "PBEsol": 0.72, "RPBE": 0.67, "optB86b-vdW": 0.68}, "vacancy's formation energy, eV": {"against pure Al": {"r²SCAN": 2.98, "PBEsol": 2.94, "RPBE": 2.66, "optB86b-vdW": 2.86}}, "activation energy with equilibrium vacancies, eV": {"against pure Al": {"r²SCAN": 3.59, "PBEsol": 3.53, "RPBE": 3.22, "optB86b-vdW": 3.46}}, "binding energy of the lowest pair, eV": {"r²SCAN": 0.15, "PBEsol": 0.13, "RPBE": 0.11, "optB86b-vdW": 0.08}, "activation energy at a fixed concentration of vacancies, eV": {"r²SCAN": 0.61, "PBEsol": 0.59, "RPBE": 0.56, "optB86b-vdW": 0.59}, "r²SCAN binding energy of a pair 5.0 Å apart, partly with the quicker settings, eV": 0.02, "the path's highest hop that moves the guest": {"in which": "the guest moves 1.87 Å", "its top over the lowest pair, eV": {"r²SCAN": 0.08, "PBEsol": 0.1, "RPBE": 0.14, "optB86b-vdW": 0.11}}, "directions": "That barrier is for travel within the (0 0 1) plane or any equivalent. No way in all three dimensions was established. A vacancy that goes further than 5.7 Å from the guest wasn't tried, and might open more directions at that barrier.", "agreement": "r²SCAN, PBEsol, RPBE and optB86b-vdW put the migration barrier from 0.67 to 0.75 eV, a spread of 11% of r²SCAN's value."}, "rates": {"about": "Each is log₁₀ of a rate in s⁻¹, as ν exp(−E/kT) with that functional's energy. ν is 4.2 THz, the frequency in a sine-shaped well of the limiting hop's r²SCAN height, length and mass. That leaves out the entropy and the number of equivalent hops, which can add two or more decades, and an error of 0.1 eV is 0.75 decades at 400 °C.", "one pair's passages over the highest saddle": {"100 °C": {"r²SCAN": 2.5, "PBEsol": 3.0, "RPBE": 3.6, "optB86b-vdW": 3.5}, "400 °C": {"r²SCAN": 7.0, "PBEsol": 7.3, "RPBE": 7.6, "optB86b-vdW": 7.6}, "800 °C": {"r²SCAN": 9.1, "PBEsol": 9.3, "RPBE": 9.5, "optB86b-vdW": 9.5}}}, "the lowest form, in r²SCAN": {"form": "The guest is on a site of Al, 0.51 Å from its centre. Empty site: Al (2.4 Å from the guest).", "guest's nearest atoms' distances, Å": {"V": [2.64, 2.64, 2.88, 2.88, 3.05, 3.05], "Al": [2.86, 2.86, 3.11, 3.16, 3.32]}, "guest's moment, μB": 0.0, "relaxation volume, Å³": 10.1, "atoms around the guest (x y z from it, Å)": "V 0.96 0.83 2.31; V 0.96 0.83 -2.31; Al 1.03 2.66 0.00; Al 0.99 -2.68 0.00; V -0.50 -1.76 -2.22; V -0.50 -1.76 2.22; V -1.96 0.79 2.20; V -1.96 0.79 -2.20; Al -1.94 2.42 0.00; Al -1.89 -2.53 0.00; Al -3.32 -0.05 0.00"}, "the highest saddle, in r²SCAN": {"on a hop in which": "an atom of Al moves 2.72 Å", "that atom's nearest atoms' distances, Å": {"Al": [2.49, 2.74], "V": [2.53, 2.53, 2.89, 2.89, 2.93, 2.93]}, "guest's nearest atoms' distances, Å": {"V": [2.64, 2.64, 2.88, 2.88, 3.07, 3.07], "Al": [2.87, 2.88, 3.12, 3.15, 3.27]}, "guest's moment, μB": 0.0, "relaxation volume, Å³": 12.0, "atoms around the guest (x y z from it, Å)": "V -1.21 0.40 -2.32; V -1.21 0.40 2.32; Al 1.79 2.24 0.00; V 1.77 0.42 -2.23; V 1.77 0.42 2.23; Al -2.83 -0.50 0.00; V 0.28 -2.11 -2.21; V 0.28 -2.11 2.21; Al -1.14 -2.90 0.00; Al 3.12 -0.38 0.00; Al 1.66 -2.82 0.00; Al -0.69 3.39 0.00"}, "path": {"about": "Energies here are r²SCAN's with the quicker settings, over form A, which is the lowest with the final ones. These hops can be repeated without end, and each round advances the guest by 2.5 Å along [2 1 0] on average.", "forms": {"A": {"energy, eV": 0.0, "form": "The guest is on a site of Al, 0.51 Å from its centre. Empty site: Al (2.4 Å from the guest)."}, "B": {"energy, eV": 0.15, "form": "The guest is on a site of Al, 0.04 Å from its centre. Empty site: Al (5.0 Å from the guest)."}, "C": {"energy, eV": 0.13, "form": "The guest is on a site of Al, 0.03 Å from its centre. Empty site: Al (5.0 Å from the guest)."}}, "hops": [{"from": "A", "to": "B", "in which": "an atom of Al moves 2.72 Å", "top, eV": 0.75}, {"from": "B", "to": "A", "in which": "an atom of Al moves 2.72 Å", "top, eV": 0.75}, {"from": "A", "to": "C", "in which": "an atom of Al moves 2.68 Å", "top, eV": 0.72}, {"from": "C", "to": "A", "in which": "an atom of Al moves 2.68 Å", "top, eV": 0.72}, {"from": "A", "to": "A", "in which": "the guest moves 1.87 Å", "top, eV": 0.09}]}, "notes_on_the_results": {"doubts": ["A host atom's hop limits the path, and atoms can take wrong sites well under its top. Cycles with two host atoms on wrong sites weren't tried, so the barrier is an upper bound."]}, "run_times": ["r²SCAN relaxation of the perfect supercell, in our DFT code (128 atoms): 65 s on 16 vCPUs (AMD EPYC).", "r²SCAN single points at the full cutoff, on the fine mesh with a search for lower electronic states, and on the coarse mesh, in our DFT code, 2 runs (127 to 128 atoms): 809 to 1,558 s each on 16 vCPUs (AMD EPYC).", "single points in PBEsol, RPBE, optB86b-vdW, in our DFT code, 2 runs (127 to 128 atoms): 161 to 207 s each on 8 vCPUs (AMD EPYC).", "relaxations of a reference crystal or molecule in each functional, in our DFT code, 10 runs (1 to 8 atoms): 4 to 51 s each on 8 vCPUs (AMD EPYC, Intel Xeon, Intel Xeon 6975P-C).", "a search for forms and paths with the learned potential PET-OMat-S 1.0, which only proposes structures (127 atoms): 312 s on 8 vCPUs (Intel Xeon).", "a stretch of the search for the lowest path, which is many r²SCAN relaxations and elastic bands, in our DFT code (127 atoms): 70 s on one H100.", "r²SCAN single points at the full cutoff, on the fine mesh with a search for lower electronic states, and on the coarse mesh, in our DFT code, 5 runs (127 to 128 atoms): 33 to 106 s each on one H100.", "single points in PBEsol, RPBE, optB86b-vdW, in our DFT code, 2 runs (127 to 128 atoms): 10 to 38 s each on one H100.", "a search for single sites' forms with the learned potential PET-OMat-S 1.0, which only proposes structures, 2 runs (127 to 128 atoms): 76 to 288 s each on 4 vCPUs (AMD EPYC).", "r²SCAN relaxations of one site, in our DFT code, 2 runs (127 to 128 atoms): 79 to 174 s each on 8 vCPUs (AMD EPYC, AMD EPYC 9755)."]}